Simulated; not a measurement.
{"formula": "SrGa2Si2O8", "space_group": "C2/c", "property": "large polarons", "method": {"name": "r²SCAN, by Fröhlich's model and Feynman's solution of it, from the band masses, the Born charges and the vibrations at Γ", "program": "dft", "known_error": "In our tests on six simple semiconductors and halides, the electrons' coupling lay within 20% of the value that follows from measurements in five (listed by Devreese, arXiv:cond-mat/0004497) and was half of it in CuCl (whose measured phonon we took from memory), and holes, edges of d or f bands and compounds of Pb, Bi or Po weren't tested."}, "notes": ["Masses are in electron masses, at the polar phonons' energy from each band edge, and α is the Fröhlich coupling. The model leaves out short-range forces, which can trap a carrier whatever its α.", "Here k is in the reciprocal vectors of the cell that is given.", "The remaining notes are on the crystal's structure and ground state.", "A real form can lie above another if it is made at high pressure or temperature. DFT can also misrank two forms, as r²SCAN puts rutile above anatase, and hcp Co above bcc.", "The gap in r²SCAN is typically 20 to 30% too narrow, by our tests."], "caution": "The crystal's structure or ground state is in some doubt; see the notes after the results.", "structure": {"cell": {"a": 13.253, "b": 13.169, "c": 8.504, "beta": 99.93}, "sites": [["Sr", "8f", 0.1842, 0.2463, 0.1993], ["Ga", "8f", 0.0799, 0.3735, 0.5242], ["Ga", "8f", 0.1301, 0.0713, 0.8804], ["Si", "8f", 0.0792, 0.1396, 0.508], ["Si", "8f", 0.1444, 0.4215, 0.9021], ["O", "8f", 0.0439, 0.1339, 0.9973], ["O", "8f", 0.059, 0.3743, 0.9977], ["O", "8f", 0.1076, 0.2503, 0.4405], ["O", "8f", 0.1189, 0.0647, 0.3795], ["O", "8f", 0.1356, 0.4568, 0.392], ["O", "8f", 0.1414, 0.1267, 0.6884], ["O", "8f", 0.1474, 0.3712, 0.729], ["O", "8f", 0.2503, 0.3751, 0.0061]], "relaxed_in": "r²SCAN", "starting_structure": "a measured one from the Crystallography Open Database"}, "values": {"electron_frohlich_coupling": 3.27, "electron_polaron_binding_meV": 155, "electron_polaron_mass_m_e": 0.96, "hole_frohlich_coupling": null, "hole_polaron_binding_meV": null, "hole_polaron_mass_m_e": null, "mean_longitudinal_polar_phonon_meV": 45}, "ground_state": {"method": "r²SCAN", "program": "dft", "energy_above_hull_meV_per_atom": 19, "magnetic_order": "none"}, "notes_on_the_results": {"notes": ["ε∞ is 2.67 and ε₀ is 8.08, and 1/ε∞ − 1/ε₀, as a mean over directions, is 0.248. The longitudinal polar modes that screen most lie between 13 and 135 meV. One mean stands for them only roughly.", "Electrons, at Γ: the conductivity mass is 0.47, and α uses ⟨√m⟩² = 0.46. Summed over the polar modes, α is 3.27, and with a mean phonon of 45 meV the length √(ħ/2mω) is 13.5 Å. The polaron is bound by 155 meV, and its mass is 0.96.", "Holes, at the zone-boundary point k = (0, 1, 0): the conductivity mass is 10, and α uses ⟨√m⟩² = 8.8. Summed over the polar modes, α is 14.43, and with a mean phonon of 45 meV the length √(ħ/2mω) is 3.1 Å. The polaron is bound by 1120 meV, and its mass is 6900. By direction and band, the masses run from about 3.7 to 16 or more, so one mass stands for them only roughly. The polaron's binding and mass are unsure, since so strongly coupled a carrier may well trap itself and hop, which a large polaron's model doesn't describe. Many carriers would lie further from the edge than the band was followed, so the conductivity mass and the polaron's mass are rough. None of these numbers for the holes counts as a value, since in some directions their band turns back short of the energy at which its mass is fitted, so that the fitted masses jump from one direction to the next, and since in r²SCAN another valley, or a flat stretch of the band, lies within 0.05 eV of their edge, and the model leaves that out.", "Each band within 0.12 eV of an edge is calculated out to 0.4 Å⁻¹ from it, and interpolated smoothly between the calculated directions. The conductivity mass is from the carriers' mean squared speed in those bands, by Boltzmann's weights. Their kT is set to two fifths of the phonons' energy, so that a parabolic band's current would be carried at that energy.", "For the coupling and the range of masses, a band is taken as a parabola in each direction, which understates α and the polaron's mass where it flattens further out. Where it doesn't reach the phonons' energy, the parabola is fitted where it comes nearest to that, and is rough. In the coupling, a split-off band counts by its Boltzmann factor at 300 K, or is left out if it's over 0.04 eV away and flat in some direction. A polaron's mass is the conductivity mass times the factor that Feynman's whole solution gives for the ellipsoid that best fits its band.", "The remaining notes are on the crystal's structure and ground state.", "The crystal lies 19 meV per atom above another structure of this formula, one from the Materials Project in space group P2_1/c."]}, "run_times": {"this_property": ["r²SCAN DFPT Γ-point phonons, permittivity and Born charges with their ground state (52 atoms, 18 k-points, further k-points of its own for the field's response): 3.8 min on 16 vCPUs (AMD EPYC).", "r²SCAN single point with band energies, 2 runs (52 atoms, 18 k-points, bands at 105 k-points): 72 to 77 s each on 16 vCPUs (Intel Xeon).", "Together these used 1.7 vCPU-hours."]}}